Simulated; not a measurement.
{"formula": "LiSrYSe3", "space_group": "C2/m", "property": "Bader charges", "method": {"name": "r²SCAN+rVV10, with Bader's analysis of the density", "program": "our DFT code", "known_error": "In our tests on over 100 crystals, our DFT code's and VASP's mean charges of an element differed by 0.01 e in the median, and by about 0.3 e at most, in perchlorates, where our DFT code's match a calculation with all the electrons."}, "notes": ["Sites are numbered by element in the order of the structure's list, and are given only where an element's atoms differ by 0.05 e or more.", "A Bader charge is not an oxidation state: in a salt it's usually smaller, and in an alloy it also counts how the atoms share the space.", "Our own script averages the atoms' charges, and gives any maximum of the density on a bond between two like atoms of a non-metal or metalloid to those atoms.", "The remaining notes are on the crystal's structure and ground state.", "The gap in r²SCAN+rVV10 is typically 20 to 30% too narrow, by our tests."], "values": {"mean_charges_e": {"Li": 0.89, "Sr": 1.52, "Y": 1.96, "Se": -1.46}, "charges_of_unlike_sites_e": {"Se1": -1.53, "Se2": -1.54, "Se3": -1.41, "Se4": -1.43}, "mean_basin_volumes_Å3": {"Li": 4.0, "Sr": 19.4, "Y": 15.0, "Se": 37.7}}, "structure": {"cell": {"a": 17.644, "b": 4.109, "c": 8.617, "beta": 104.2}, "sites": [["Li", "4i", 0.0035, 0, 0.7009], ["Sr", "4i", 0.3662, 0, 0.9346], ["Y", "4i", 0.3341, 0, 0.4122], ["Se", "2a", 0, 0, 0], ["Se", "2d", 0, 0.5, 0.5], ["Se", "4i", 0.1672, 0, 0.3569], ["Se", "4i", 0.176, 0, 0.8177]], "relaxed_in": "r²SCAN+rVV10", "starting_structure": "a calculated one from the Open Quantum Materials Database"}, "ground_state": {"method": "r²SCAN+rVV10", "program": "our DFT code", "energy_above_hull_meV_per_atom": 13, "magnetic_order": "none"}, "run_times": {"this_property": ["Our DFT code, r²SCAN+rVV10 single point with Bader charges (12 atoms, 135 k-points): 18 s on 16 vCPUs (Intel Xeon)."]}}